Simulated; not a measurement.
{"formula": "NaSrTlSn", "space_group": "F-43m", "property": "Mössbauer parameters", "of": {"nucleus": "119Sn"}, "method": {"name": "r²SCAN", "program": "dft", "known_error": "In our tests its isomer shifts missed 27 measured ones by 0.12 mm/s on average, and its splittings were typically a quarter off, and too large for tin(II)."}, "notes": ["The parameters are for atoms at rest. Velocities are for the γ ray of 23.87 keV.", "The isomer shift is against CaSnO₃ or SnO₂, from the density at the nucleus by a straight line that is fitted to the measured shifts of 27 sites. How well it ranks similar crystals hasn't been tested.", "The values leave out spin–orbit coupling.", "The remaining notes are on the crystal's structure and ground state.", "With spin–orbit coupling a gap in r²SCAN is usually too narrow, so it needn't be nearer the real one than the gap without."], "caution": "The crystal's structure or ground state is in some doubt; see the notes after the results.", "structure": {"cell": {"a": 7.855}, "sites": [["Na", "4a", 0, 0, 0], ["Sr", "4b", 0.5, 0.5, 0.5], ["Tl", "4c", 0.25, 0.25, 0.25], ["Sn", "4d", 0.75, 0.75, 0.75]], "relaxed_in": "r²SCAN", "starting_structure": "a calculated one from the Alexandria database"}, "values": {"sites": {"Sn": {"isomer_shift_mm_per_s": 2.17, "quadrupole_splitting_mm_per_s": 0}}}, "ground_state": {"method": "r²SCAN", "program": "dft", "energy_above_hull_meV_per_atom": 52, "magnetic_order": "none"}, "notes_on_the_results": {"notes": ["By Löwdin's projections, Sn's valence shell holds 1.46 s and 3.03 p electrons. These counts move charge from anions to cations, so they compare only between sites with like neighbours, and to about 0.03 electron. In a few test crystals an s electron was worth about +3.6 mm/s of shift, and a p electron −0.4.", "The remaining notes are on the crystal's structure and ground state.", "In r²SCAN, a gap as narrow as this crystal's is often half the real one, or less."]}, "run_times": {"this_property": ["r²SCAN single point with electric field gradients (4 atoms, 7×7×7 k-mesh): 7 s on 4 vCPUs (Intel Xeon).", "r²SCAN single point (4 atoms, 7×7×7 k-mesh): 4 s on 4 vCPUs (AMD EPYC).", "Together these used 44 vCPU-seconds."]}}